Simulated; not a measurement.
{"formula": "CuSnSbO6", "space_group": "P4_2nm", "property": "a calculation that gave no result", "of": {"calculation": "magnetocrystalline anisotropy", "settings": {"functional": "r2SCAN", "self-consistent": false}}, "method": {"name": "magnetocrystalline anisotropy, for the crystal as relaxed in r²SCAN", "program": "dft"}, "notes": ["The remaining notes are on the crystal's structure and ground state.", "r²SCAN can choose the wrong magnetic order, or give one to a crystal that really has none."], "caution": "The crystal's structure or ground state is in some doubt; see the notes after the results.", "structure": {"cell": {"a": 4.648, "c": 9.3}, "sites": [["Cu", "2a", 0, 0, 0], ["Sn", "2a", 0, 0, 0.3324], ["Sb", "2a", 0, 0, 0.6663], ["O", "4c", 0.1881, 0.1881, 0.8325], ["O", "4c", 0.1974, 0.1974, 0.5044], ["O", "4c", 0.1969, 0.1969, 0.1627]], "relaxed_in": "r²SCAN", "starting_structure": "a calculated one from the Alexandria database"}, "ground_state": {"method": "r²SCAN", "program": "dft", "energy_above_hull_meV_per_atom": 28, "magnetic_order": "antiferromagnetic"}, "notes_on_the_results": {"notes": ["The anisotropy is not settled, since the spins' response to spin–orbit coupling comes out unstable. An unstable response may be the method's fault, or the calculated collinear order may be no minimum.", "The remaining notes are on the crystal's structure and ground state.", "Without a U, the gap in r²SCAN of a compound with moments on an open d shell can be several times too narrow."]}, "run_times": {"this_calculation": ["r²SCAN single point with force-theorem magnetic anisotropy, stopped by an error, 3 runs (36 atoms, 32 k-points, spin-polarised): 3.5 to 5.1 min each on 16 vCPUs, summing to 12 min."]}}